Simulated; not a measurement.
{"formula": "YScN2", "space_group": "R-3m", "property": "Seebeck coefficient against doping and temperature", "of": {"carriers": "electrons"}, "method": {"name": "Boltzmann equation at a constant relaxation time, on r²SCAN's bands with spin–orbit coupling", "program": "The DFT code and BoltzTraP2 26.3.1", "known_error": "In our tests on 18 doped crystals with gaps under 1 eV in r²SCAN, it missed 76 measured coefficients by 24 μV/K in the median, and nine in ten by under 100."}, "notes": ["BoltzTraP2 interpolated the bands from 341 k-points that symmetry leaves distinct, and misses further points near the edges by about 1 meV.", "The undoped values hang on the gap, and the coefficient above all on the assumption that electrons and holes have the same relaxation time. At 300 K they hold only for a perfect crystal, since a real one's defects can outnumber so few carriers.", "Each mass is that of one parabolic band with as many electrons and the same conductivity or Seebeck coefficient. Those are of the electrons alone, and count the undoped crystal's own among them.", "The values without an axis are for grains of all orientations side by side.", "While one sign of carrier conducts, the coefficient depends on how the relaxation time changes with energy, and not on its length. The second set of values has scattering in proportion to the density of states, which in doped crystals missed measurements by more, nearly always falling short, and sometimes had the wrong sign.", "The highest power factor is sought among the dopings of 10¹⁷ to 10²¹ per cm³ that give the coefficient the carriers' own sign, and leave the Fermi level within 0.5 eV of the gap.", "Doping only moves the Fermi level in the static crystal's bands, which is crude at 10²¹ per cm³. Phonon drag and polarons are left out, and whether the crystal can be so doped or so heated isn't calculated."], "caution": "Some of these results are doubtful; see the notes after them.", "structure": {"cell": {"a": 3.326, "c": 16.288}, "sites": [["Y", "3a", 0, 0, 0], ["Sc", "3b", 0, 0, 0.5], ["N", "6c", 0, 0, 0.2452]], "relaxed_in": "r²SCAN", "starting_structure": "a calculated one from the Materials Project"}, "values": {"net_doping_per_cm3": [1e+18, 1e+19, 1e+20, 1e+21], "seebeck_coefficient_microvolt_per_K": {"300 K": [-444, -250, -91, -23], "600 K": [-325, -334, -158, -46], "900 K": [-143, -258, -203, -69]}, "seebeck_coefficient_with_scattering_by_density_of_states_microvolt_per_K": {"300 K": [-392, -202, -58, -10], "600 K": [-342, -284, -112, -20], "900 K": [-213, -257, -152, -32]}, "seebeck_coefficient_by_axis_microvolt_per_K": {"a": {"300 K": [-444, -250, -91, -23], "600 K": [-322, -334, -158, -47], "900 K": [-137, -255, -203, -69]}, "c": {"300 K": [-444, -250, -91, -23], "600 K": [-332, -334, -157, -46], "900 K": [-153, -263, -203, -68]}}, "conductivity_over_relaxation_time_1e18_per_ohm_m_s": {"300 K": [0.12, 1.2, 11, 83], "600 K": [0.21, 1.1, 10, 82], "900 K": [1.1, 1.6, 10, 81]}, "conductivity_over_relaxation_time_by_axis_1e18_per_ohm_m_s": {"a": {"300 K": [0.12, 1.2, 11, 82], "600 K": [0.2, 1.1, 10, 81], "900 K": [1.1, 1.6, 9.9, 80]}, "c": {"300 K": [0.12, 1.2, 11, 85], "600 K": [0.21, 1.1, 11, 84], "900 K": [1.2, 1.6, 10, 82]}}, "undoped_seebeck_coefficient_microvolt_per_K": {"300 K": -322, "600 K": -173, "900 K": -121}, "undoped_seebeck_coefficient_with_scattering_by_density_of_states_microvolt_per_K": {"300 K": -329, "600 K": -254, "900 K": -202}, "undoped_seebeck_coefficient_by_axis_microvolt_per_K": {"a": {"300 K": -325, "600 K": -167, "900 K": -116}, "c": {"300 K": -318, "600 K": -185, "900 K": -133}}, "undoped_conductivity_over_relaxation_time_1e18_per_ohm_m_s": {"300 K": 0.001, "600 K": 0.16, "900 K": 1.1}, "undoped_conductivity_over_relaxation_time_by_axis_1e18_per_ohm_m_s": {"a": {"300 K": 0.00099, "600 K": 0.16, "900 K": 1.1}, "c": {"300 K": 0.0011, "600 K": 0.16, "900 K": 1.1}}, "undoped_carriers_of_each_sign_per_cm3": {"300 K": 5900000000000000.0, "600 K": 9.8e+17, "900 K": 7.3e+18}, "fermi_level_above_the_conduction_band_bottom_eV": {"300 K": [-0.07, 0.0, 0.1, 0.44], "600 K": [-0.17, -0.07, 0.08, 0.44], "900 K": [-0.18, -0.13, 0.05, 0.43]}, "conductivity_mass_in_electron_masses": {"300 K": [0.24, 0.24, 0.26, 0.34], "600 K": [0.26, 0.26, 0.27, 0.34], "900 K": [0.27, 0.27, 0.28, 0.35]}, "seebeck_mass_in_electron_masses": {"300 K": [0.68, 0.68, 0.69, 0.78], "600 K": [0.69, 0.69, 0.71, 0.78], "900 K": [0.71, 0.71, 0.72, 0.79]}, "highest_power_factor_over_relaxation_time_1e10_W_per_m_K2_s": {"300 K": 9.8, "600 K": 26, "900 K": 47}, "doping_at_that_power_factor_per_cm3": {"300 K": 5e+19, "600 K": 1e+20, "900 K": 3e+20}, "seebeck_coefficient_at_that_power_factor_microvolt_per_K": {"300 K": -136, "600 K": -140, "900 K": -137}, "gap_of_these_bands_eV": 0.4}, "ground_state": {"method": "r²SCAN", "program": "dft", "energy_above_hull_meV_per_atom": 59, "magnetic_order": "none"}, "notes_on_the_results": {"notes": ["The undoped crystal's own electrons and holes change the coefficient by 10 μV/K or more up to 10¹⁸ per cm³ at 600 K and up to 10¹⁹ at 900 K, and the second set's often at heavier doping and lower temperature too. Those values hang on the gap, and on giving electrons and holes the same relaxation time. r²SCAN usually makes a gap too narrow. HSE06 gives these bands a gap of 0.94 eV.", "The bands have a gap of 0.40 eV, against a gap of 0.41 eV without spin–orbit coupling.", "Within 0.3 eV of their bottom, the conduction bands have minima at the zone-boundary point k = (0, 0.5, 1) (3 valleys). Here k is in the reciprocal axes of the conventional cell. Valleys with a barrier of under 15 meV between them count as one.", "The remaining notes are on the crystal's structure and ground state.", "In r²SCAN, a gap as narrow as this crystal's is often half the real one, or less."]}, "run_times": {"this_property": ["r²SCAN+SOC single point with band energies, 2 runs (4 atoms, 432 k-points): 10 s (bands at 23 k-points) and 13 s (bands at 98 k-points) on 4 vCPUs (AMD EPYC).", "r²SCAN+SOC single point with band energies, 2 runs (4 atoms, 432 k-points): 6 s (bands at 131 k-points) and 6 s (bands at 129 k-points) on 16 vCPUs (AMD EPYC).", "BoltzTraP2, band interpolation and Boltzmann transport (4 atoms, 4 bands, 341 irreducible k-points): 30 s on 4 vCPUs (AMD EPYC).", "BoltzTraP2, band interpolation and search for valleys (4 atoms, 4 bands, 341 irreducible k-points): 29 s on 4 vCPUs (AMD EPYC).", "Together these used 8.7 vCPU-minutes."]}}